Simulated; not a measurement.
{"material": "amorphous B₄₅Si₃₂Zr₂₃ oxynitride with 20% N", "nominal_atomic_percent": {"B": 17.22, "N": 12.35, "O": 49.39, "Si": 12.24, "Zr": 8.8}, "how_its_cells_were_made": "The learned potential PET-MAD-S 1.6 cooled 6 melts of about 101 atoms (starting temperature 4000 to 4300 K) at 110 to 120 K/ps, with its pressure corrected to DFT's, to 45% of their starting temperature, and then to 300 K in a few ps. VASP, in r²SCAN+rVV10 without spin, then relaxed each glass's atoms and volume at 0 K. Springs kept the hot anions from pairing. So fast a quench leaves more disorder than a real glass has, and the composition may really crystallise or unmix.", "caution": "Some of these results are doubtful; see the notes after them.", "cell": "Number 6 of 6. One cell's values scatter about the glass's.", "atoms_in_the_cell": {"B": 18, "N": 12, "O": 51, "Si": 12, "Zr": 9}, "structure": {"method": "A learned potential's quench, last relaxed in r²SCAN+rVV10 by our DFT code.", "cubic_cell_side_angstrom": 10.849, "positions_angstrom": {"B": [[1.87, 0.14, 0.85], [2.21, 4.21, 4.96], [0.1, 7.66, 3.64], [9.13, 3.9, 3.5], [7.95, 6.22, 10.74], [10.06, 4.41, 8.24], [5.96, 7.17, 2.03], [10.24, 1.04, 1.52], [1.2, 9.28, 5.25], [7.34, 0.92, 10.82], [6.08, 4.0, 7.63], [8.22, 3.48, 6.76], [5.78, 4.79, 10.52], [4.26, 7.05, 5.15], [0.21, 9.5, 0.66], [3.89, 6.3, 0.48], [6.98, 4.91, 2.75], [5.58, 0.78, 6.93]], "N": [[8.22, 4.15, 2.6], [2.74, 5.52, 1.06], [6.31, 8.52, 1.98], [1.64, 9.58, 0.47], [4.86, 7.14, 6.31], [3.71, 6.96, 3.95], [2.95, 3.11, 1.94], [10.7, 1.71, 6.15], [9.54, 4.08, 6.92], [5.94, 10.62, 7.68], [0.92, 10.07, 6.4], [0.13, 8.35, 4.86]], "O": [[7.63, 10.43, 0.03], [5.69, 8.12, 8.54], [6.06, 1.04, 10.16], [2.59, 1.36, 6.12], [2.39, 6.76, 7.98], [10.48, 10.72, 0.86], [8.83, 0.05, 5.06], [2.23, 1.0, 10.75], [5.79, 4.42, 3.12], [3.89, 1.32, 3.87], [9.2, 10.68, 7.53], [7.14, 0.53, 3.08], [5.0, 4.78, 7.81], [9.47, 3.95, 9.37], [7.99, 8.29, 6.26], [7.13, 5.06, 10.55], [0.42, 4.46, 1.1], [10.07, 3.66, 4.33], [4.81, 5.74, 10.26], [2.4, 9.33, 4.52], [3.88, 1.97, 9.02], [7.13, 4.31, 6.81], [3.52, 3.61, 5.03], [7.97, 2.03, 0.31], [3.57, 8.93, 2.13], [5.35, 3.52, 10.74], [10.0, 6.96, 2.93], [8.07, 2.16, 6.44], [4.3, 9.82, 10.52], [7.57, 7.5, 10.63], [8.89, 9.43, 2.93], [10.29, 8.39, 0.72], [5.16, 1.72, 6.12], [0.39, 5.09, 8.26], [9.15, 5.91, 0.51], [1.99, 3.43, 10.1], [1.32, 3.93, 5.95], [1.37, 1.36, 8.33], [0.92, 6.79, 10.13], [7.06, 6.31, 2.45], [5.48, 9.66, 4.78], [9.71, 1.08, 2.79], [4.61, 0.75, 1.64], [1.33, 7.66, 2.8], [4.84, 6.45, 1.64], [6.25, 2.85, 8.38], [3.46, 7.49, 10.67], [1.98, 4.97, 3.91], [2.03, 0.52, 2.16], [10.64, 7.63, 7.92], [10.54, 2.2, 0.9]], "Si": [[5.32, 2.37, 9.61], [1.2, 0.82, 6.77], [10.67, 3.37, 5.87], [0.87, 6.61, 8.53], [9.19, 0.94, 6.38], [3.76, 2.01, 5.3], [3.21, 8.94, 0.48], [3.36, 1.52, 2.31], [2.01, 3.97, 0.8], [2.76, 8.24, 3.39], [8.63, 0.07, 3.45], [2.31, 1.96, 9.49]], "Zr": [[6.06, 9.72, 9.7], [8.45, 7.98, 1.74], [4.33, 6.61, 8.27], [9.24, 3.61, 0.44], [9.88, 8.9, 6.65], [6.16, 8.81, 6.44], [3.8, 4.9, 2.87], [5.54, 10.24, 2.87], [0.5, 6.49, 1.11]]}}, "density": {"method": "The volume that VASP's r²SCAN+rVV10 gave after the learned potential's quench.", "known_error": "It was 4% from the measured density (root mean square) in 45 oxide glasses and dense films.", "g_per_cm3": 3.04}, "thermal_conductivity": {"method": "Calculated by the harmonic theory of Allen and Feldman, in r²SCAN+rVV10 without spin, by our plane-wave PAW DFT code. That relaxed the cell's atoms again at its volume, to 0.003 eV/Å, and found its force constants by perturbation theory, at 500 eV and Γ. They were interpolated to 4×4×4 wavevectors, with the long-ranged forces of the Born charges. A mode's diffusivity sums its couplings to the others by the heat flux, and we gave that sum's delta function a Gaussian's standard deviation of 1.6 meV, which is four spacings of the lower half of the modes. The modes have Bose–Einstein statistics, and the structure is frozen at every temperature. Anharmonicity, the long free paths of sound waves, any electrons' heat and a film's interfaces are left out.", "known_error": "It usually reads low, and it failed its check on films. For about 55 bulk oxide glasses at room temperature, it gave a median 0.8 of the measured value, and 0.65 to 1.1 for eight in ten. About a quarter of those were measured as diffusivities, which we multiplied by our own heat capacities. For 19 oxide and nitride films the median was 0.8 too, but that range was 0.5 to 1.6, and it predicted the changes between one laboratory's films no better than assuming none. In–Zn and In–Ga–Zn oxides read 0.45 to 0.75, and no oxide of Hf or Zr could be checked. Other temperatures are nearly unchecked, and the cold values can be much lower still, as Si₃N₄'s was at 100 K.", "cautions": ["Some of these results are doubtful; see the notes after them."], "at_300_k_w_per_m_k": 0.712, "along_x_y_and_z_at_300_k_w_per_m_k": [0.733, 0.724, 0.679], "by_temperature_w_per_m_k": {"100 K": 0.369, "150 K": 0.501, "200 K": 0.594, "250 K": 0.661, "300 K": 0.712, "400 K": 0.783, "500 K": 0.829, "600 K": 0.86}, "notes_on_the_results": {"cautions": ["In this cell, some interpolated modes away from Γ are imaginary, and are left out."]}}, "dielectric_response": {"method": "Perturbation theory in r²SCAN+rVV10 by our DFT code, on a shifted 2×2×2 mesh, with the ions' part from the harmonic modes at Γ. One soft mode can dominate that part in a cell.", "known_error": "These weren't themselves checked against measurements. In 356 oxide cells both constants were a median 2% above those of a method in VASP, whose static constant erred by about 25% against measured oxides. That one was 1.6 to 1.8 times too high for five of nine films with much La or Zr, and only 0.4 to 0.6 of the four highest measured constants, those of Nb₂O₅, SrTa₂O₆, LaLuO₃ and a bismuth borate.", "electronic_dielectric_constant": 3.1, "static_dielectric_constant": 7.39, "mean_born_charges_e": {"B": 2.26, "N": -2.23, "O": -1.91, "Si": 3.52, "Zr": 4.61}}, "notes_on_the_results": {"caution": ["In this cell, as last relaxed in r²SCAN+rVV10 by our DFT code, boron has only two neighbours within 2 Å at 3 of 18 sites. The learned potential's fast quench often leaves such atoms, which a real glass needn't have. In r²SCAN+rVV10, cells with them typically have a harmonic mode at 1,800 to 2,100 cm⁻¹, which cells without them lack."]}, "run_times": ["r²SCAN+rVV10 relaxation, perturbation theory with a field and Allen–Feldman sums in our DFT code (102 atoms): 437 s on 16 vCPUs (Intel Xeon)."]}